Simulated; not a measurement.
{"formula": "CdBeSe2", "space_group": "Pna2_1", "property": "point defect", "of": {"defect": "Cd vacancy"}, "method": {"name": "r²SCAN supercell at one k-point, searched from several starting structures in PBEsol, corrected for its size, and set against HSE06's band edges", "program": "VASP 6.6.1, with our DFT code for the band edges and the permittivity, and pydefect 0.10.1 for the correction", "known_error": "This sort of defect wasn't checked systematically, but donors' levels deeper than 0.1 eV were 0.4 eV from measured ones on average, and anion vacancies' 0.6 eV, and localised holes were up to 0.8 eV too deep; formation energies were 0.5 eV off for Schottky and Frenkel pairs, nearly all in halides, and a like calculation of neutral oxygen vacancies was 0.8 eV off."}, "notes": ["Charges from +4 to −2 were calculated, in a supercell of 64 atoms whose images lie 12.4 Å apart. There, at one mean-value k-point, away from Γ, VASP relaxed 41 defect structures with PBEsol, and then, with r²SCAN, the best at each charge that the defect held. A relaxation stops, often at its first step in the second functional, once it is predicted to gain under 4 meV more in the first or 8 meV in the second, and that gain is counted. One that runs out of steps may have up to 50 meV left. The size correction (after Kumagai and Oba) uses a static permittivity of 9.0 to 9.7 by axis.", "At a charge of 0 or above, the vacancy's holes can bond the anions around it in many ways. So further starting structures brought those anions together, or moved one towards the empty site. The most promising new structures, if any, were also relaxed in r²SCAN, and count where it finds them clearly lower. A still lower one isn't ruled out.", "The remaining notes are on the crystal's structure and ground state.", "The gap in r²SCAN is typically 20 to 30% too narrow, by our tests."], "caution": "Some of these results are doubtful; see the notes after them.", "values": {"host_band_gap_eV": 2.81, "stable_charges": null, "transition_levels": [{"charges": "0/-1", "above_valence_band_eV": null, "below_conduction_band_eV": null}, {"charges": "-1/-2", "above_valence_band_eV": 1.14, "below_conduction_band_eV": 1.68, "kind": "hole localised at the defect"}], "formation_energy_with_fermi_level_at_valence_band_top_eV": {"+2": 1.18, "0": null, "-1": 2.53, "-2": 3.67}, "formation_energy_with_fermi_level_in_mid_gap_eV": 0.85, "growth_for_these_energies": {"favours_the_defect": "most", "chemical_potentials_from_elements_at_0_K_eV": {"Cd": -1.53}, "in_equilibrium_with": ["the phases into which the crystal would decompose, in its place", "elemental Se", "solid CdSe from the Materials Project"]}, "opposite_growth": {"chemical_potentials_from_elements_at_0_K_eV": {"Cd": 0.0}, "in_equilibrium_with": ["the phases into which the crystal would decompose, in its place", "elemental Cd"], "adds_to_formation_energy_eV": 1.53}, "unpaired_electrons": {"-1": 1, "-2": 0}, "capture_of_a_carrier": {"charge_before": -1, "captures": "electron", "zero_phonon_line_eV": 1.68, "relaxation_energy_eV": 0.34, "mean_phonon_energy_meV": 43, "huang_rhys_factor": 7.9, "classical_barrier_to_nonradiative_capture_eV": 1.31, "emission_peak_if_radiative_eV": 1.34, "emission_width_at_300_K_eV": 0.34}}, "structure": {"cell": {"a": 6.785, "b": 8.032, "c": 6.525}, "sites": [["Cd", "4a", 0.0887, 0.1227, 0], ["Be", "4a", 0.0719, 0.6258, 0.0014], ["Se", "4a", 0.0534, 0.5982, 0.6575], ["Se", "4a", 0.109, 0.1518, 0.5961]], "relaxed_in": "r²SCAN", "starting_structure": "a calculated one from the Alexandria database"}, "ground_state": {"method": "r²SCAN", "program": "our DFT code", "energy_above_hull_meV_per_atom": 26, "magnetic_order": "none"}, "notes_on_the_results": {"notes": ["Aligned by the mean electrostatic potential, HSE06's valence-band top lies 0.30 eV below r²SCAN's, and its conduction-band bottom 0.13 eV above r²SCAN's, whose gap is 2.38 eV with the supercell's settings. Unless it is said below, a deep level stays put while those edges move, so its depth changes by that edge's shift.", "The level (0/−1) isn't given: a further hole may well be held like the one before it, but this method can't show how deeply. At the level (−1/−2) the hole is localised on a single Se (one with 2 Be and 1 Cd neighbours). Its energy is taken from the orbital that it empties, in the distorted cell with that orbital filled, since r²SCAN would spread it out, and moves with the valence-band top from r²SCAN to HSE06.", "At a charge of −2, its 4 nearest Se (at first 2.65 Å away) move about 0.15 Å inwards. At a charge of +2, one Se atom nearby moves 3.1 Å, into the empty site, and then has 3 Se at 2.48 to 2.76 Å. At a charge of −1 the defect has the localised hole. 66% of its orbital is on one Se, with 6% on another Se nearby. The first Se's 2 bonds to Be, of 2.19 Å, lengthen by 0.09 Å, and its bond to Cd, of 2.58 Å, lengthens by 0.10 Å. The Se moves 0.21 Å relative to those neighbours.", "These energies put the crystal 26 meV per atom above its competing phases of other formulas, which is within the functional's error, so it is taken as level with them, which narrows the chemical potentials' range or fixes them.", "At a charge of −1 the defect can capture an electron from the conduction-band bottom, which frees 1.68 eV. The atoms then move, by 3.4 amu^½ Å in mass-weighted distance, and give 0.34 eV to phonons, so the emission peaks at 1.34 eV. Of that relaxation, 0.08 eV is the correction for the cell's size, mostly for the ions' polarisation beyond it. The motion and its forces are only those within the cell. By the forces that set off that motion, the phonons' mean energy is 43 meV, and so the Huang–Rhys factor is 7.9. That makes the band 0.28 eV wide at half its height in the cold, and 0.34 eV at 300 K. The two states' parabolas cross 1.3 eV up, which is the classical barrier to capture without light. Any error in HSE06's gap passes into these energies. Stiff modes rule the phonons' mean energy, so the Huang–Rhys factor is a lower bound. In our tests in GaN, this method's emission peaks were 0.15 to 0.9 eV too low.", "These further numbers aren't settled. A state at a charge of 0 isn't counted, since this method can't put a further, loosely held hole on the same footing as the trapped first one. If it is counted, then by r²SCAN's own states, at +4, +3, +2, +1, 0, −1 and −2, without the trapped one, (+2/0) lies 0.51 eV above the valence-band top, (0/−2) lies 0.73 eV above the valence-band top and the metastable (0/−1) lies 0.86 eV above the valence-band top. A carrier in a wide orbital is counted from its band edge there, and moves with it from r²SCAN to HSE06. The energy of so spread a hole depends on the cell. At its one k-point, the perfect crystal's highest filled level lies 0.14 eV below the valence-band top.", "Whether a charge more positive than 0 is stable isn't known, since that turns on an energy that this method can't give.", "These numbers aren't settled, and are only for information. The charges that came out stable are +2, −1 and −2. With the Fermi level at the valence-band top, the formation energy came out at 2.43 eV or less at a charge of 0. A bound isn't a run's energy, but that of the next charge with a weakly bound carrier added. Counted from the valence-band top, the runs put the level (+2/−1) at 0.45 eV.", "With the Fermi level less than 0.98 eV below the conduction-band bottom its energy is below zero, so it would form until it had pushed the Fermi level back.", "At a charge of +2 it has in effect become Se on Cd's site beside a vacancy of Se. No barrier to that change was calculated, so a plain vacancy may persist, with other levels. Only the nearest neighbours are listed, so longer bonds may be left out. HSE06 often makes so wide a gap too narrow, by a few tenths of an eV or, in the widest, by over 2 eV, so levels may lie further from one edge or both than is given, and one just inside the true gap may be missed. The edges' error also passes into the formation energies of charged states, and of those with a shallow or localised carrier."]}, "run_times": {"this_property": ["Our DFT code, r²SCAN single point (16 atoms, 36 k-points): 16 s on 4 vCPUs (AMD EPYC).", "Our DFT code, HSE06 single point (16 atoms, 36 k-points): 1.8 min on 16 vCPUs (AMD EPYC).", "Our DFT code, r²SCAN single point with band energies (16 atoms, 54 k-points, bands at 4 k-points): 22 s on 4 vCPUs (AMD EPYC).", "Our DFT code, r²SCAN DFPT Γ-point phonons, permittivity and Born charges with their ground state (16 atoms, 48 k-points, further k-points of its own for the field's response): 2.9 min on 16 vCPUs (AMD EPYC).", "pydefect, finite-size charge corrections, 42 runs: 2 to 4 s each on 4 vCPUs (AMD EPYC), summing to 96 s.", "Its runs, timed or not, include those on the perfect crystal, and any on an element, but not those behind its hull of competing phases."]}}